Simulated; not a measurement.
{"formula": "C12H8O4Pb", "space_group": "C2/c", "property": "effective masses", "method": {"name": "r²SCAN+rVV10 without spin–orbit coupling or phonons, as the bare bands' conductivity masses, averaged over each edge's carriers at 300 K", "program": "The DFT code and BoltzTraP2 26.3.1", "known_error": "We have no test on bands as narrow as its holes', whose masses depend strongly on the functional, and whose real carriers often hop as small polarons, while in our tests the electrons' masses of 12 semiconductors were 8% off HSE06's."}, "notes": ["A carrier's mass is the harmonic mean over directions.", "The distance to the next band is the least at one k-point, among the states within 0.1 eV of the edge.", "Spin–orbit coupling on its heavy atoms can change the masses markedly.", "Coordinates of k are in the reciprocal axes of the conventional cell.", "The remaining notes are on the crystal's structure and ground state.", "The gap in r²SCAN+rVV10 is typically 20 to 30% too narrow, by our tests."], "structure": {"cell": {"a": 24.713, "b": 5.39, "c": 7.761, "beta": 96.48}, "sites": [["Pb", "4e", 0, 0.1592, 0.25], ["H", "8f", 0.0949, 0.4368, 0.5232], ["H", "8f", 0.1569, 0.1161, 0.5511], ["H", "8f", 0.1719, 0.2715, 0.8157], ["H", "8f", 0.2359, 0.1456, 0.1485], ["C", "8f", 0.0728, 0.2252, 0.8729], ["C", "8f", 0.11, 0.4265, 0.9375], ["C", "8f", 0.1612, 0.4261, 0.8947], ["C", "8f", 0.1975, 0.1758, 0.529], ["C", "8f", 0.205, 0.4026, 0.4465], ["C", "8f", 0.2419, 0.0284, 0.5831], ["O", "8f", 0.0263, 0.2088, 0.9299], ["O", "8f", 0.0863, 0.0722, 0.7619]], "relaxed_in": "r²SCAN+rVV10", "starting_structure": "a measured one from the Crystallography Open Database"}, "values": {"electron_mass_mₑ": 1.2, "electron_masses_by_direction_mₑ": {"along b": 0.81, "at 13° from the normal to the bc plane": 1.2, "at 13° from c": 2.2}, "electron_density_of_states_mass_mₑ": 1.2, "effective_density_of_conduction_states_at_300_K_per_cm3": 3.2e+19, "conduction_bottom_at": "zone-boundary point k = (1, 0, 0)", "distance_to_the_next_conduction_band_eV": 0.28, "hole_mass_mₑ": 7.6, "hole_masses_by_direction_mₑ": {"at 9° from the normal to the bc plane": 4.6, "along b": 10, "at 9° from c": 13}, "hole_density_of_states_mass_mₑ": 8.2, "effective_density_of_valence_states_at_300_K_per_cm3": 5.9e+20, "valence_top_at": "Γ", "distance_to_the_next_valence_band_eV": 0.0}, "ground_state": {"method": "r²SCAN+rVV10", "program": "dft", "energy_above_hull_meV_per_atom": 183, "magnetic_order": "none"}, "run_times": {"this_property": ["r²SCAN+rVV10 single point with band energies, 5 runs (50 atoms, 25 k-points): from 17 s (bands at 39 k-points) to 72 s (bands at 320 k-points) on 16 vCPUs (AMD EPYC), summing to 3.9 min.", "BoltzTraP2, band interpolation and Boltzmann transport (50 atoms, 6 bands, 511 irreducible k-points): 4 s on 4 vCPUs (Intel Xeon).", "Together these used 62 vCPU-minutes."]}}